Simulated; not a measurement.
{"formula": "Rh2PtZn4", "space_group": "I4/mmm", "property": "electric field gradients and quadrupole couplings", "method": {"name": "r²SCAN", "program": "dft", "known_error": "These runs use's own PAW data, which differ from the ground state's."}, "notes": ["The gradients are for atoms at rest. Vzz is the tensor's principal value of largest size. A coupling is the size of eQVzz/h, for the isotope's tabulated quadrupole moment Q (Stone, IAEA, INDC(NDS)-0833, 2021).", "Spin–orbit coupling is left out, which can move the gradients at and beside Pt. In our tests it moved some heavy elements' by next to nothing, and Bi's in Bi₂Se₃ by over half.", "We haven't compared a gradient at Pt with measurement, so the known error doesn't cover it."], "caution": "Some of these results are doubtful; see the notes after them.", "values": {"sites": {"Rh": {"Vzz_1e21_V_per_m2": 3.62, "asymmetry": 0.83}, "Pt": {"Vzz_1e21_V_per_m2": 21.2, "asymmetry": 0.0, "Vzz_axis": "along c"}, "Zn": {"Vzz_1e21_V_per_m2": 8.56, "asymmetry": 0.02, "isotope": "67Zn", "quadrupole_coupling_size_MHz": 25.2, "highest_NQR_line_MHz": 7.57}}}, "structure": {"cell": {"a": 5.887, "c": 6.029}, "sites": [["Rh", "4c", 0, 0.5, 0], ["Pt", "2a", 0, 0, 0], ["Zn", "8f", 0.25, 0.25, 0.25]], "relaxed_in": "r²SCAN", "starting_structure": "a calculated one from the Alexandria database"}, "ground_state": {"method": "r²SCAN", "program": "dft", "energy_above_hull_meV_per_atom": 20, "magnetic_order": "none"}, "notes_on_the_results": {"notes": ["By Löwdin's projections in the DFT code, Pt's d orbitals hold 9.35 electrons, and dxy + dx²−y² − (dxz + dyz)/2 − dz² is −0.14, with z along the axis of Vzz. These counts move charge from anions to cations, so they compare only between sites with like neighbours, and to about 0.03 electron. A positive imbalance makes Vzz more positive, but uneven p orbitals, which aren't counted, often outweigh it.", "The gradient at Pt is what is left of large parts that cancel.", "At Rh and Zn, a coarser mesh of k-points may change the gradient by up to a quarter, or by 0.04 × 10²¹ V/m² where it is small.", "Where the asymmetry is near 1, Vzz's sign and axis say little."]}, "run_times": {"this_property": ["r²SCAN single point with electric field gradients (7 atoms, 16×16×16 k-mesh): 30 s on 4 vCPUs (Intel Xeon).", "r²SCAN single point with electric field gradients on a coarser k-mesh as a check (7 atoms, 1,944 k-points): 54 s on 4 vCPUs (Intel Xeon).", "r²SCAN single point (7 atoms, 864 k-points): 18 s on 4 vCPUs (AMD EPYC).", "Together these used 6.8 vCPU-minutes."]}}